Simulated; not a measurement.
{"step": "SiH3F* → SiH2F* + H*", "face": "Mo(321)", "about": "Part of a network of reactions for the thermal atomic layer deposition of Mo on itself. The slab was cut from the crystal at rev-vdW-DF2's lattice (a = 3.149 Å), and is 8.2 Å thick, with its lowest 45% of atoms held. It has narrow (110) terraces, between close-packed steps. In rev-vdW-DF2's tests of this slab with Cl, CO and an adatom, a finer k-mesh than the energies' moved an energy of adsorption by up to 0.02 eV (0.9%), a wider cell (where the site was the same) by 0.010 eV (0.5%), and more held layers by 0.007 eV (0.4%), where the percentages are of those energies' mean size.", "method": "Plane-wave PAW DFT in our DFT code. rev-vdW-DF2 made the structures and vibrations, from starts that learned potentials proposed, and r²SCAN+rVV10, optB88-vdW and RPBE are single points on those structures. optB88-vdW is close kin to rev-vdW-DF2, so their agreement shows little, and RPBE has no dispersion, so it binds large fragments too weakly. A star marks what is adsorbed. Each fragment is alone in its cell on a clean face, where a film that grows is crowded and rough. Energies are electronic, with no zero-point energy unless they say so. The slab is Mo66, with its lowest 30 atoms held, in a cell of 1.11 nm² by 25 Å, with a dipole correction. Its k-mesh is 2×2 shifted for structures and 3×3 for energies, which are extrapolated from a Gaussian smearing of 0.2 eV. Each energy had a search for lower electronic states. rev-vdW-DF2's also tested for a magnet, and the other methods have spin only where it found one. Wavenumbers are with the slab held still, so by the reduced mass the stretch of a bond to one of its atoms is too low, by up to about half where that atom is much the lighter. Reactants and products are each at their lowest found, and apart, from runs that aren't among those timed here. For a metal complex that any cycle doses, a whole silane, H2, O2, O3 and N2O, that is only among the forms in which it lands from the gas. Free molecules and solids were relaxed in rev-vdW-DF2 too, in cells and meshes of their own, and each method has one cutoff for them and the slab. Atoms count as bonded within 1.22 times the sum of their covalent radii plus 0.1 Å, and hollows of different stacking aren't told apart.", "search": "The learned potential PET-MAD began 18 scans and 40 guesses with the bonds half made, and refined the lowest, which it also tried at 24 other places. Another learned potential climbed from 32 copies of the lowest tops. DFT tried 3 of the lowest paths, and a lower one may exist. Moves between sites and conformers are taken to be faster than the step. One calculator jumped between all these structures, which is the likely cause of any warning on its trajectory's energy.", "known_errors": ["Against 15 barriers of small molecules on Ru, Rh, Ir and NiAl, derived from measurements (three are those of functionals that match molecular beams, one of them RPBE), the mean absolute error was 0.41 eV (46% of the mean size) in rev-vdW-DF2, 0.50 (55%) in r²SCAN+rVV10, 0.35 (39%) in optB88-vdW and 0.16 (18%) in RPBE. On average rev-vdW-DF2 put the 7 from the gas 0.56 eV (77%) too low, the 5 splittings on the surface 0.29 eV (31%) too low and the 3 recombinations 0.28 eV (22%) too high. In rev-vdW-DF2, 29 differences between them of over 0.2 eV (0.87 on average) were 58% off, and 86% had the right sign. So rev-vdW-DF2 missed our pass mark (0.2 eV and 25%, with differences under 50% off and 85% right in sign). RPBE met it. Trends between faces are barely tested. No measured case had a halogen, a precursor or a large ligand, or was on Mo or a silicide.", "A random 162 steps were searched again on PET-MAD alone, about three times as hard and from another seed. In rev-vdW-DF2 its top was over 0.1 eV lower (about 14% of a typical barrier) in 24, and that much higher in 11. Only 10 of the lower ones were converged saddles that lead to the products, and those were at most 0.5 eV lower.", "As a test of the program alone, VASP made r²SCAN+rVV10 single points on the same structures for 1099 steps of smaller fragments without spin. Its barriers differed from our DFT code's by a mean 0.004 eV (0.6% of their mean size), and by at most 0.03."], "outcome": "The top is a saddle that was converged on DFT's forces, with a negative curvature along its mode. DFT relaxations from its two sides gave the structures before and after it. Those could stop at 0.05 eV/Å, so either may be a shelf and no true minimum.", "top_above_the_reactants_eV": {"rev-vdW-DF2": 0.0, "r²SCAN+rVV10": 0.01, "optB88-vdW": 0.01, "RPBE": 0.01, "range": "0.01 eV, of values near zero (0.01 eV without RPBE)"}, "top_above_the_free_molecule_eV": {"rev-vdW-DF2": -2.3, "r²SCAN+rVV10": -2.68, "optB88-vdW": -2.12, "RPBE": -1.73, "range": "0.95 eV, 43% of their mean size (0.56 eV without RPBE)", "signs": "agree"}, "reaction_energy_eV": {"rev-vdW-DF2": -1.06, "r²SCAN+rVV10": -1.13, "optB88-vdW": -1.03, "RPBE": -0.99, "range": "0.14 eV, 13% of their mean size (0.10 eV without RPBE)", "signs": "agree"}, "rates": {"about": "By transition-state theory, at kT/h over the highest in free energy of the top and the two sides, with no tunnelling, diffusion or count of equivalent paths. Where two fragments meet, a constant is per site, and is to be multiplied by both coverages. The adsorbate's atoms vibrate harmonically on a rigid slab, with imaginary modes and those under 50 cm⁻¹ raised to that, which understates the entropy of what is loosely bound.", "°C": [200, 300, 400], "forward": {"rev-vdW-DF2_zero_point_change_to_the_top_eV": -0.03, "rev-vdW-DF2_prefactor_over_the_top_at_300_°C_per_s": "4.2e+12", "log10_rate_constant_per_s": {"rev-vdW-DF2": [12.8, 12.8, 12.8], "r²SCAN+rVV10": [12.8, 12.8, 12.8], "optB88-vdW": [12.8, 12.8, 12.8], "RPBE": [12.8, 12.8, 12.8], "range": [0.0, 0.0, 0.0], "range_without_RPBE": [0.0, 0.0, 0.0]}}, "backward": {"rev-vdW-DF2_zero_point_change_to_the_top_eV": -0.01, "rev-vdW-DF2_prefactor_over_the_top_at_300_°C_per_s": "3.7e+12", "log10_rate_constant_per_s": {"rev-vdW-DF2": [1.3, 3.3, 4.7], "r²SCAN+rVV10": [0.5, 2.6, 4.1], "optB88-vdW": [1.6, 3.5, 4.9], "RPBE": [1.9, 3.8, 5.1], "range": [1.4, 1.2, 1.0], "range_without_RPBE": [1.1, 0.9, 0.8]}}, "from_the_gas": {"about": "Of an ideal gas that is trapped at every collision, and then either leaves or takes this step, on 15 sites a nm².", "collisions_per_site_and_s_at_10_Pa": [11000.0, 10000.0, 9600.0], "log10_chance_per_collision": {"rev-vdW-DF2": [0.0, 0.0, 0.0], "r²SCAN+rVV10": [0.0, 0.0, 0.0], "optB88-vdW": [0.0, 0.0, 0.0], "RPBE": [0.0, 0.0, 0.0], "range": [0.0, 0.0, 0.0], "range_without_RPBE": [0.0, 0.0, 0.0]}}}, "in_rev-vdW-DF2": {"apart": {"SiH3F*": "Si to 3 Mo; H to 1 Mo (×3)", "SiH2F*": "Si to 6 Mo; H to 1 Mo (×2)", "H*": "H to 2 Mo"}, "along_the_path": {"before": {"eV_against_the_top_on_the_structures_mesh": 0.0, "parting_Si2–H3_Å": 1.78, "bonded": "Si to 3 Mo; H to 1 Mo (×3)"}, "top": {"eV_against_the_top_on_the_structures_mesh": 0.0, "parting_Si2–H3_Å": 1.87, "bonded": "Si to 3 Mo; H to 1 Mo (×3)"}, "after": {"eV_against_the_top_on_the_structures_mesh": -0.33, "parting_Si2–H3_Å": 3.16, "bonded": "Si to 3 Mo; H to 3 Mo; H to 1 Mo (×2)"}}, "at_the_top": {"bonds_to_the_slab_Å": {"Si2–Mo(s)": [2.46, 2.56, 2.62], "H3–Mo(s)": [1.8], "H4–Mo(s)": [1.9], "H5–Mo(s)": [1.87]}, "own_bonds_Å": {"F1–Si2": 1.61, "Si2–H3": 1.87, "Si2–H4": 1.67, "Si2–H5": 1.68}, "bader_charge_e": -0.73, "bader_charges_e": {"F1": -0.85, "Si2": 1.66, "H3": -0.4, "H4": -0.58, "H5": -0.56}, "work_function_eV": {"clean": 4.45, "with_it": 4.82}, "d_band_centre_of_the_bonded_atoms_when_clean_eV": -0.17, "largest_move_of_a_slab_atom_Å": 0.19, "wavenumbers_cm-1": "103i 101 193 231 272 290 455 607 683 844 1196 1238 1350 1443 1598", "structure_Å": "F1 0.00 0.00 2.97; Si2 0.39 0.59 1.52; H3 -1.36 0.39 0.91; H4 0.09 2.20 1.85; H5 2.04 0.53 1.86; Mo(s) -0.58 0.21 -0.70; Mo(s) 0.42 2.76 0.06; Mo(s) 2.48 0.70 0.04"}}, "doubts": ["Some of these results are doubtful; see the notes after them."], "notes_on_the_results": {"doubts": ["On PET-MAD the molecule broke as it landed in 37 of 40 tries, so it probably also has a faster way to split than this one."]}, "run_times": ["a search for a fragment's poses with the learned potential PET-MAD (71 atoms): 250 s on 16 vCPUs (AMD EPYC).", "a search for a step's saddles with the learned potential PET-MAD (71 atoms): 482 s on 16 vCPUs (Intel Xeon).", "rev-vdW-DF2 search for a saddle and its ends in our DFT code, with the learned potential PET-MAD choosing the steps, 2 runs (71 atoms): 296 to 656 s each on 16 vCPUs (AMD EPYC).", "rev-vdW-DF2 relaxation of a slab in our DFT code (66 atoms): 29 s on 16 vCPUs (AMD EPYC).", "rev-vdW-DF2 single point on a slab in our DFT code, with a search for lower electronic states, 3 runs (66 to 71 atoms): 16 to 445 s each on 16 vCPUs (AMD EPYC, Intel Xeon).", "r²SCAN+rVV10 single point on a slab in our DFT code, with a search for lower electronic states, 2 runs (66 to 71 atoms): 117 to 143 s each on 16 vCPUs (AMD EPYC).", "optB88-vdW single point on a slab in our DFT code, with a search for lower electronic states, 2 runs (66 to 71 atoms): 36 to 49 s each on 16 vCPUs (AMD EPYC).", "RPBE single point on a slab in our DFT code, with a search for lower electronic states, 2 runs (66 to 71 atoms): 34 to 39 s each on 16 vCPUs (AMD EPYC).", "searches for saddles and their ends with a learned potential, and not DFT (71 atoms): 24 s on one shared H100.", "rev-vdW-DF2 force constants of an adsorbate by finite differences in our DFT code (71 atoms): 795 s on 16 vCPUs (Intel Xeon)."]}